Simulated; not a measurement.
{"formula": "MnRh2Te2Se2", "space_group": "C2/m", "property": "orbital make-up of the electronic states", "method": {"name": "r²SCAN, with Löwdin's projections of the states", "program": "our DFT code", "known_error": "In our tests on 61 crystals, our DFT code and VASP agreed within 0.05 eV on a centre and 1 point on a share nine times in ten, but another choice of orbitals often changes a share by 10 to 60% of itself, and typically moves a centre by 0.1 eV, or by 0.3 for an early metal's d and 0.7 for a metal's p."}, "notes": ["Our DFT code projects the states on free atoms' orbitals, made orthogonal by Löwdin's method, and our own script averages over energy, so counts and shares are approximate.", "A shell's centre is the mean energy of the middle 80% of its filled states, over all its element's atoms, and its marks are the means around their 10% and 90% points. Its count includes its share of the bonds, so a formally empty shell has one too.", "Energies are from the Fermi level, and states are counted down to −12 eV, or −17 for Te 5s, Te 5p and Se 4p. A shell may have gaps between its marks, so its centre is a mean and needn't be a level. Weight in a distant band can pull a mark far out, and the centre too.", "Densities of states are of both spins, and are converged to about 5%, except beside narrow peaks and in dips. Those at the Fermi level are averaged over about 0.1 eV, so beside a steep edge they take in its tail.", "The rest of the states lies in shells that aren't named, such as most elements' outer s, or in no orbital, as between the atoms. Most metals' empty p shells aren't projected on, so their neighbours' counts and shares take in part of that weight.", "These states are calculated without spin–orbit coupling, which would split Se 4p and Te 5p.", "The remaining notes are on the crystal's structure and ground state.", "r²SCAN can give a metal moments that are too large, or that the real one lacks, and can choose the wrong order."], "caution": "The crystal's structure or ground state is in some doubt; see the notes after the results.", "values": {"filled_shells": {"Mn 3d": {"electrons_per_atom": 5.4, "centre_eV": -3.59, "lower_mark_eV": -5.1, "upper_mark_eV": -1.7}, "Rh 4d": {"electrons_per_atom": 8.2, "centre_eV": -2.97, "lower_mark_eV": -5.2, "upper_mark_eV": -1.3}, "Te 5s": {"electrons_per_atom": 1.8, "centre_eV": -12.09, "lower_mark_eV": -12.9, "upper_mark_eV": -8.4}, "Te 5p": {"electrons_per_atom": 4.1, "centre_eV": -3.87, "lower_mark_eV": -5.9, "upper_mark_eV": -1.2}, "Se 4p": {"electrons_per_atom": 4.6, "centre_eV": -3.84, "lower_mark_eV": -6.0, "upper_mark_eV": -1.1}}, "states_at_the_fermi_level_per_eV_per_atom": 0.07, "mean_states_per_eV_per_atom_in_ranges_from_the_fermi_level": {"−1.5 to 0 eV": 0.53, "−0.3 to 0 eV": 0.13, "0 to 0.3 eV": 0.16, "0 to 1.5 eV": 0.56}, "shares_at_the_fermi_level_percent": {"Se 4p": 35, "Rh 4d": 27, "Te 5p": 22, "Mn 3d": 7, "Te 5s": 2, "the rest": 7}, "states_at_the_fermi_level_per_eV_per_atom_of_its_element": {"Mn 3d": 0.033, "Rh 4d": 0.067, "Te 5s": 0.004, "Te 5p": 0.055, "Se 4p": 0.086}}, "structure": {"cell": {"a": 12.92, "b": 3.854, "c": 6.927, "beta": 118.65}, "sites": [["Mn", "2a", 0, 0, 0], ["Rh", "4i", 0.248, 0, 0.2476], ["Te", "4i", 0.1355, 0, 0.4819], ["Se", "4i", 0.3663, 0, 0.0315]], "relaxed_in": "r²SCAN", "starting_structure": "a calculated one from the Open Quantum Materials Database"}, "ground_state": {"method": "r²SCAN", "program": "our DFT code", "energy_above_hull_meV_per_atom": 46, "magnetic_order": "antiferromagnetic"}, "notes_on_the_results": {"notes": ["Within 1.5 eV of the Fermi level the density of states, per eV and atom and averaged over about 0.1 eV, is highest (0.99) at the lower end of that range. Within 1.5 eV of the Fermi level it is lowest (0.063) at +0.05 eV.", "The remaining notes are on the crystal's structure and ground state.", "The ground state's bands, in r²SCAN, touch or overlap only slightly, and that functional can close a real gap."]}, "run_times": {"this_property": ["Our DFT code, r²SCAN single point with density of states (14 atoms, 6×6×6 k-mesh, 1,320-point k-mesh for the density of states, spin-polarised): 3.4 min on 16 vCPUs (AMD EPYC)."]}}